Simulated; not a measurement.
{"material": "amorphous Be₀.₇Mg₀.₃O₀.₇₃N₀.₁₈ on InAs", "family": "amorphous insulators on silicon, germanium and other cubic channels", "design": {"channel": "InAs", "host": "Be", "guest": "Mg", "share": 0.3, "nitrogen": 0.2}, "what": "band alignment of amorphous Be₀.₇Mg₀.₃O₀.₇₃N₀.₁₈ and InAs(001), as the mean of 10 stacks", "method": "A stack is periodic, with two abrupt interfaces on InAs(001), and has no native oxide, interlayer, hydrogen or fixed charge. Both of the channel's faces end in In. The insulator has just enough extra anions to take the electrons of the faces' cut bonds. The insulator was melted and quenched between the faces by the learned potential PET-MAD, with every mass set to 25 u, under restraints that keep the channel whole, its back bonds free of anions, the anions apart and the film unpolarised. Then r²SCAN relaxed it for up to about eight steps at one k-point, with the channel's inner planes held, and lined up the two sides by the potentials at their atoms. The insulator's edges are medians over 6 cells of the glass alone, which PET-MAD quenched and r²SCAN relaxed. They are from PBE0 with 1/ε∞ of exact exchange, in one snapshot of PET-MAD's zero-point and 300 K vibrations. The channel's edges are HSE06's at r²SCAN's lattice, with the valence edge raised as spin–orbit coupling raises r²SCAN's. The code is our DFT code, but for the channel's lattice and spin–orbit shift and the glass's ε∞, which are VASP's. The optical permittivity is from r²SCAN in VASP.", "check_against_measurements": {"summary": "This method failed its check, against internal photoemission from one group on 12 channels and photoemission from seven groups on silicon. Between channels, a change in the insulator's conduction edge over the channel's valence edge was 0.68 eV off (root mean square), where 0.5 was allowed and predicting no change gives 0.70. A change of insulator was 0.69 eV off for electrons, against 0.64, and 0.87 for holes, against 0.92. Without silica, both were about twice as far off as predicting no change. Against internal photoemission, the conduction edges of insulators other than silica lay 0.5 eV too low on silicon, on average, and 0.5 eV too high on germanium. Barriers for holes were 0.7 eV too high on average, and Al₂O₃'s and HfO₂'s on silicon 0.9 to 2.3 eV too high. Nine of the alloy channels weren't compared, SiGe among them. The channel's gap, which the barrier for electrons subtracts, is unchecked, as are the density, the permittivity and the bonds.", "properties": {}}, "caveats": ["The potential feels no long-range field, and it sets where the ions near the interface end up, and so the interface's dipole. Melting eight pairs again in r²SCAN moved their mean barriers by up to 0.7 eV, and the standard errors leave that out.", "A stack has a gap if r²SCAN gives it over 0.3 eV at its one k-point. The others are averaged in, and the mean is unsound if they are the majority.", "By our own rule, a cell is partly crystallised if its cations' strongest Bragg peak is over half a perfect crystal's. Glassy ones have 0.15 to 0.4 of it, and some lie between.", "The hybrid's gaps of these glasses can miss those of real films by about 2 eV either way. Silica's is 9.9 eV against a measured 8.9 (Afanas'ev and Stesmans, 2000)."], "percent_of_stacks_with_a_gap": 80.0, "channel_gap_ev": 0.236, "values": {"electron_barrier_ev": 3.665, "hole_barrier_ev": 1.927, "insulator_gap_ev": 5.828, "density_g_cm3": 2.479, "optical_permittivity": 2.976}, "standard_errors_of_sampling": {"electron_barrier_ev": 0.1, "hole_barrier_ev": 0.115, "insulator_gap_ev": 0.129, "density_g_cm3": 0.014, "optical_permittivity": 0.012}, "standard_deviation_between_stacks_ev": 0.257, "with_the_glass_edges_from": {"r2scan": {"electron_barrier_ev": 2.959, "hole_barrier_ev": 0.424}, "hse06": {"electron_barrier_ev": 3.16, "hole_barrier_ev": 1.122}, "dielectric_dependent_pbe0_at_rest": {"electron_barrier_ev": 3.737, "hole_barrier_ev": 2.018}}, "partly_crystallised_but_counted_with_the_rest": {"stacks": "0 of 10", "cells_of_the_glass": "0 of 6"}, "definitions": "The barrier for holes is the channel's valence edge less the insulator's, and that for electrons is the insulator's conduction edge less the channel's. By our own rule, the glass's valence edge passes over one filled level for every 20 anions, which in oxides usually puts it 0.2 to 0.7 eV under the highest, and with nitrogen can put it further. Its conduction edge passes over up to as many empty levels that are spread over fewer than ten atoms.", "run_times": ["r²SCAN and HSE06 on the channel's crystal in our DFT code (8 atoms): 52 s on 16 vCPUs (AMD EPYC).", "melt, quench and vibrations of the glass with PET-MAD, 6 runs (147 atoms): 3,899 to 4,101 s each on 4 vCPUs (AMD EPYC).", "r²SCAN relaxation of the glass in our DFT code, 6 runs (147 atoms): 151 to 404 s each on 16 vCPUs (AMD EPYC, Intel Xeon).", "levels of the glass in our DFT code, once with HSE06 and twice with dielectric-dependent PBE0, 6 runs (147 atoms): 211 to 841 s each on 16 vCPUs (AMD EPYC, Intel Xeon).", "melt and quench of the insulator on the channel with PET-MAD, 10 runs (328 atoms): 1,598 to 2,712 s each on 16 vCPUs (AMD EPYC).", "r²SCAN relaxation of the stack in our DFT code, 10 runs (328 atoms): 395 to 664 s each on 16 vCPUs (AMD EPYC, Intel Xeon)."]}